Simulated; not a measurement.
{"formula": "Mg2VN3", "space_group": "Cmc2_1", "property": "point defect", "of": {"defect": "Li on Mg's site"}, "method": {"name": "r²SCAN supercell at one k-point, searched from several starting structures in PBEsol, corrected for its size, and set against HSE06's band edges", "program": "VASP 6.6.1, with our DFT code for the band edges and the permittivity, and pydefect 0.10.1 for the correction", "known_error": "Twenty-four acceptors' levels were 0.26 eV from measured ones on average, and mostly too deep, and localised holes were up to 0.8 eV too deep; formation energies were 0.5 eV off for Schottky and Frenkel pairs, nearly all in halides, and a like calculation of neutral oxygen vacancies was 0.8 eV off."}, "notes": ["Charges from +1 to −1 were calculated, in a supercell of 72 atoms whose images lie 9.8 Å apart. There, at one mean-value k-point, away from Γ, VASP relaxed ten defect structures with PBEsol, and then, with r²SCAN, the best at each charge that the defect held. A relaxation stops, often at its first step in the second functional, once it is predicted to gain under 4 meV more in the first or 8 meV in the second, and that gain is counted. One that runs out of steps may have up to 50 meV left. The size correction (after Kumagai and Oba) uses a static permittivity of 10.4 to 14.4 by axis.", "The remaining notes are on the crystal's structure and ground state.", "The gap in r²SCAN is typically 20 to 30% too narrow, by our tests."], "caution": "Some of these results are doubtful; see the notes after them.", "values": {"host_band_gap_eV": 3.06, "stable_charges": [0, -1], "further_charges_may_be_stable": true, "transition_levels": [{"charges": "0/-1", "above_valence_band_eV": 0.45, "below_conduction_band_eV": 2.61}], "formation_energy_with_fermi_level_at_valence_band_top_eV": {"0": 2.53, "-1": 2.97}, "formation_energy_with_fermi_level_in_mid_gap_eV": 1.44, "growth_for_these_energies": {"favours_the_defect": "most", "chemical_potentials_from_elements_at_0_K_eV": {"Li": -0.79, "Mg": -1.1}, "in_equilibrium_with": ["N₂ gas at 1000 K and 1 bar", "solid VN from the Materials Project", "solid Li₄VN₃ (structure by analogy)"]}, "unpaired_electrons": {"0": 1, "-1": 0}}, "structure": {"cell": {"a": 9.849, "b": 5.788, "c": 5.05}, "sites": [["Mg", "8b", 0.1648, 0.1661, 0], ["V", "4a", 0, 0.3361, 0.4943], ["N", "4a", 0, 0.3641, 0.1296], ["N", "8b", 0.1484, 0.1839, 0.5824]], "relaxed_in": "r²SCAN", "starting_structure": "a calculated one from the Materials Project"}, "ground_state": {"method": "r²SCAN", "program": "our DFT code", "energy_above_hull_meV_per_atom": 0, "magnetic_order": "none"}, "notes_on_the_results": {"notes": ["Aligned by the mean electrostatic potential, HSE06's valence-band top lies 0.51 eV below r²SCAN's, and its conduction-band bottom 0.38 eV above r²SCAN's, whose gap is 2.17 eV with the supercell's settings. Unless it is said below, a deep level stays put while those edges move, so its depth changes by that edge's shift.", "At the level (0/−1) the hole is localised on and around one N (one with 1 Li, 2 Mg and 1 V neighbours), though it is at the point of spreading. Its energy is taken from the orbital that it empties, in the distorted cell with that orbital filled, since r²SCAN would spread it out, and moves with the valence-band top from r²SCAN to HSE06. In our tests holes that spread this far over their neighbours came out 0.2 to 0.3 eV too deep in a cell of the usual size. It isn't known whether the defect can turn positive, since no starting structure put a second hole into the first one's distortion.", "At a charge of −1, it has 4 N at 2.10 to 2.16 Å, where Mg had 4 N at 2.07 to 2.12 Å. At a charge of 0 the defect has the localised hole. 33% of its orbital is on one N, with 14% on another N nearby. The first N's bond to V, of 1.74 Å, lengthens by 0.04 Å, its 2 bonds to Mg, of 2.05 Å, lengthen by 0.02 Å, and its bond to Li, of 2.16 Å, lengthens by 0.27 Å.", "The following capture's numbers are only for information, and aren't settled, since the carrier is loosely trapped, and in GaN such a one's emission came out 0.8 eV too low. At a charge of 0 the defect can capture an electron from the conduction-band bottom, which frees 2.61 eV. The atoms then move, by 1.0 amu^½ Å in mass-weighted distance, and give 0.38 eV to phonons, so the emission peaks at 2.23 eV. Of that relaxation, 0.15 eV is the correction for the cell's size, mostly for the ions' polarisation beyond it. The motion and its forces are only those within the cell. By the forces that set off that motion, the phonons' mean energy is 76 meV, and so the Huang–Rhys factor is 5.1. That makes the band 0.40 eV wide at half its height in the cold, and 0.42 eV at 300 K. The two states' parabolas cross 3.2 eV up, which is the classical barrier to capture without light. Any error in HSE06's gap passes into these energies.", "With the Fermi level at the valence-band top, the formation energy is 3.73 eV at a charge of +1. By these runs that charge is never stable, and in a larger cell the defect may not keep it.", "N₂ is taken as no richer than at 1000 K and 1 bar, and all else is at 0 K. With the Fermi level less than 0.08 eV below the conduction-band bottom its energy is below zero, so it would form until it had pushed the Fermi level back.", "Only the nearest neighbours are listed, so longer bonds may be left out. HSE06 often makes so wide a gap too narrow, by a few tenths of an eV or, in the widest, by over 2 eV, so levels may lie further from one edge or both than is given, and one just inside the true gap may be missed. The edges' error also passes into the formation energies of charged states, and of those with a shallow or localised carrier."]}, "run_times": {"this_property": ["Our DFT code, r²SCAN single point (12 atoms, 72 k-points): 5 s on 4 vCPUs (Intel Xeon 6975P-C).", "Our DFT code, HSE06 single point with band energies (12 atoms, 64 k-points, bands at 4 k-points): 47 s on 16 vCPUs (Intel Xeon).", "Our DFT code, r²SCAN single point with band energies (12 atoms, 126 k-points, bands at 4 k-points): 15 s on 4 vCPUs (Intel Xeon).", "Our DFT code, r²SCAN DFPT Γ-point phonons, permittivity and Born charges with their ground state (12 atoms, 96 k-points, further k-points of its own for the field's response): 87 s on 4 vCPUs (Intel Xeon Platinum 8175M).", "pydefect, finite-size charge corrections, 13 runs: 2 to 3 s each on 4 vCPUs (AMD EPYC), summing to 32 s.", "Its runs, timed or not, include those on the perfect crystal, and any on an element, but not those behind its hull of competing phases."]}}